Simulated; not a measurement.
{"formula": "C10H6O4N4", "space_group": "Fmmm", "property": "band gap under pressure", "method": {"name": "r²SCAN+rVV10, from cells of slightly less and more volume with the shape and atoms relaxed, at 0 K", "program": "dft", "known_error": "In our tests of r²SCAN on nine mostly stiff crystals without moments, the gap's dE/d ln V was on average 1.0 eV from the measured one and its dE/dP 7 meV per GPa, though a soft crystal's error per GPa can be many times that."}, "notes": ["Its molecules, chains or layers are only weakly bound to one another, so the modulus, and any slope per GPa, is rough.", "The remaining notes are on the crystal's structure and ground state.", "In a crystal of molecules, the gap in r²SCAN+rVV10 was typically 35 to 45% narrower than by G₀W₀ in our tests."], "structure": {"cell": {"a": 5.846, "b": 8.907, "c": 17.129}, "sites": [["C", "8h", 0, 0.1576, 0], ["C", "16m", 0, 0.0791, 0.07], ["C", "16m", 0, 0.1616, 0.144], ["H", "8h", 0, 0.2792, 0], ["H", "16m", 0, 0.1256, 0.2648], ["O", "16m", 0, 0.1985, 0.3521], ["N", "16m", 0, 0.077, 0.2088]], "relaxed_in": "r²SCAN+rVV10", "starting_structure": "a measured one from the Crystallography Open Database"}, "values": {"gap_slope_with_pressure_meV_per_GPa": -127, "gap_slope_with_log_volume_eV": 2.41, "least_direct_gap_slope_with_log_volume_eV": 2.05, "hydrostatic_bulk_modulus_GPa": 19.0}, "ground_state": {"method": "r²SCAN+rVV10", "program": "dft", "energy_above_hull_meV_per_atom": 213, "band_gap_eV": 2.13, "magnetic_order": "none"}, "notes_on_the_results": {"notes": ["With 2% less and more volume (steps of 0.02 in ln V), and the shape and atoms relaxed, the pressure changes by +0.41 and −0.35 GPa, which is a bulk modulus of 19.0 GPa. Each 1% of volume changes a by 0.62%, b by 0.38% and c by 0.00%.", "The r²SCAN+rVV10 gap changes by −50 meV when squeezed and by +47 meV when stretched, so dE/d ln V is 2.41 eV and dE/dP is −126.7 meV per GPa.", "The least direct gap changes by −42 meV when squeezed and by +41 meV when stretched, so its dE/d ln V is 2.05 eV and its dE/dP is −107.7 meV per GPa.", "The remaining notes are on the crystal's structure and ground state.", "Its volume ends 6% smaller than in the measured structure from which it began. The calculation leaves out thermal and zero-point expansion."]}, "run_times": {"this_property": ["r²SCAN+rVV10 relaxation in a fixed cell, 8 runs (24 atoms, 189 k-points): from 8 s (1 step) to 33 s (7 steps) on 16 vCPUs (Intel Xeon), summing to 1.9 min.", "r²SCAN+rVV10 single point with band energies, 3 runs (24 atoms, 48 k-points, bands at 37 k-points): 9 to 14 s each on 16 vCPUs (Intel Xeon), summing to 36 s.", "Together these used 40 vCPU-minutes."]}}